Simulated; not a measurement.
{"property": "core-level binding energies and their shifts (XPS)", "surface": "bare Al(111)", "species": "F2 (fluorine), after a reaction on the surface. It is split into 2 × F (bonded to the surface's Al). Within the adsorbate 1 F–F bond opened.", "structure_from": "r²SCAN+rVV10 in our DFT code relaxed it, after a search with a learned potential. That search was for the whole adsorbate and met this product on the way, so other products may lie lower, and the barrier to it wasn't calculated. In that functional it lies at -8.49 eV from the clean slab and the free adsorbate.", "series": ["Core levels of the products of the adsorption of fluorinating gases on bare Al(111), changing the gas", "Core levels of the products of the adsorption of F2 on the close-packed faces of bare metals, changing the metal"], "slab": "The slab was cut from the bulk crystal, with 4 atomic layers. The lowest 2 are held at the bulk's places. Here its cell has 64 Al and 2 F in all, on 1.10 nm², which makes 0.91 of the added species per nm².", "definition": "A binding energy is the energy that takes one electron out of that atom's core shell, with the other electrons relaxed and the nuclei held, as in the main line of an X-ray photoelectron spectrum (XPS). It counts from the Fermi level. For a shift from a gas, the clean face's work function is added. A shift is this line less the other, so that a positive one is a higher binding energy. Its initial-state part is the change in the depth of the shell's Kohn–Sham level without a hole, and its final-state part is the rest, which is negative where the hole is better screened. Satellites, multiplets and vibrations are left out.", "method": "Plane-wave PAW DFT in VASP 6.6.1, in r²SCAN, RPBE and PBEsol, all on that one structure, with a cutoff of 450 eV, real-space projectors, Gaussian smearing of 0.15 eV, a Γ-centred 3×3 mesh, and the Coulomb kernel cut off across the vacuum. The PAW files are Al_GW and F. Each energy is the difference of two self-consistent total energies, with and without the hole (ΔSCF). The hole is spherical and has no spin, and the rest of the core is frozen. The runs have no spin. The electron goes to the Fermi level. Our own classical correction, for a charge and its mirror image with the calculated dipole, takes out the repulsion of the hole's periodic images. Charges are Bader's, from critic2, and count the hole's own. They're only a rough guide to a shift, since a hole makes its atom's basin swell, and the border between two atoms of one element moves easily. So a species' gain of Bader electrons overstates what the hole draws from the slab, most of all where its atom is bonded to the surface. A bond here is a distance within about 0.4 Å of the sum of two covalent radii.", "scale": "The calculation gives only differences, so each functional is made to match one measured line of each element, which no shift depends on: F 1s at 694.31 eV in HF gas (as given by Beach, 1985); Al 2p3/2 at 72.7 eV from the Fermi level in aluminium (as given by Preobrajenski et al., 2021).", "known_errors": "Our lab check was on faces of metals, clean and with atoms or small molecules. r²SCAN missed 19 measured shifts of the substrate's own top atoms by 0.07 eV on average, or 20% of their mean size (RPBE by 0.06 eV and PBEsol by 0.06 eV), and by 0.1 at most, and had the right sign in 15 of the 15 of 0.2 eV or more. It missed 34 binding energies by 0.20 eV on average, or 0.05% (RPBE by 0.26 eV and PBEsol by 0.27 eV), and by 0.7 at most. In a change of those from one species or surface to another it missed by 0.29 eV, or 23% of the changes' mean size. That met our own marks. It had no case like this one, with such a species on this sort of substrate, so these values' errors may be larger. On the molecules by which we chose the PAW files, r²SCAN's shifts differed on average from those of all-electron PySCF, whose whole core relaxes, by 0.03 eV for F (3%; 8 molecules; 0.01 eV in the final-state part alone) and 0.15 eV for Al (6%; 6 molecules; 0.09 eV in the final-state part alone). In tests on Al, Cu or Ru, a line moved by 0.02 eV on average and 0.07 at most with the holes twice as far apart, at the same coverage (6 holes, in PBEsol); by 0.01 eV on average and 0.02 at most with a finer k-mesh (6 holes, in PBEsol); by 0.04 eV on average and 0.14 at most with a cutoff of 600 eV and exact projectors (6 holes, in r²SCAN). At the top of a tall species the holes' distance moved one by 0.11 eV. No thicker slab of a metal was tested. No shift of a surface species from a free molecule was checked against measurements, and such a one also has the error of the face's vacuum level. The lines are for this coverage, and include the field of the species in the other cells. In three PBEsol tests outside metals, a quarter of the coverage moved a line by 0.14 to 0.37 eV, or 14 to 27% of the species' change to the vacuum level. A line also depends on its structure: bonds 0.02 Å shorter moved one molecule's Hf 4f by 0.22 eV.", "substrate": {"about": "Its own lines are of a hole in a supercell of 64 atoms of the bulk crystal, at the slab's calculated lattice. The scales' crystals have lattices of their own, so even a pure metal's line can differ a little from the one that sets its scale.", "binding_energy_eV": {"Al 2p3/2": {"r²SCAN": 72.65, "RPBE": 72.64, "PBEsol": 72.64}}, "clean_face's_work_function_eV": {"r²SCAN": 4.07, "RPBE": 3.97, "PBEsol": 4.1}, "work_function_with_the_species_in_r²SCAN_eV": 4.93}, "lines": [{"line": "F 1s", "atom": "F1", "which_is": "F, bonded to Al of the surface", "atoms_like_it_with_itself": 2, "bond_lengths_ang": {"surface Al": [1.68]}, "height_over_the_clean_face's_outermost_heavy_atom_ang": 2.1, "binding_energy_eV": {"r²SCAN": 683.79, "RPBE": 683.77, "PBEsol": 683.89}, "shifts": [{"from": "free F2's F bonded to F", "eV": {"r²SCAN": -8.89, "RPBE": -8.93, "PBEsol": -8.85}, "initial-state_part_in_r²SCAN_eV": -5.08, "final-state_part_in_r²SCAN_eV": -3.81}], "in_r²SCAN": {"bader_charge_without_and_with_the_hole_e": [-0.88, -0.08], "species'_gain_of_bader_electrons_with_the_hole": 0.2, "correction_for_the_hole's_images_already_included_eV": -0.03}}, {"line": "Al 2p3/2", "atom": "Al2", "which_is": "surface Al bonded to 6 Al, and to F of the species", "atoms_like_it_with_itself": 2, "bond_lengths_ang": {"Al": [2.85, 2.85, 2.86, 2.86, 2.86, 2.87], "species F": [1.68]}, "height_over_the_clean_face's_outermost_heavy_atom_ang": 0.4, "binding_energy_eV": {"r²SCAN": 72.91, "RPBE": 72.93, "PBEsol": 72.91}, "shifts": [{"from": "the substrate's own line", "eV": {"r²SCAN": 0.26, "RPBE": 0.29, "PBEsol": 0.27}, "initial-state_part_in_r²SCAN_eV": -0.01, "final-state_part_in_r²SCAN_eV": 0.27}], "in_r²SCAN": {"bader_charge_without_and_with_the_hole_e": [1.02, -0.16], "correction_for_the_hole's_images_already_included_eV": 0.0}}], "agreement_of_the_functionals": {"shifts_whose_sign_they_agree_on": 2, "shifts_whose_sign_they_disagree_on": 0, "their_mean_span": "0.05 eV, or 1% of the shifts' mean size"}, "clean_face's_top_atoms'_binding_energies_in_r²SCAN_eV": ["Al bonded to 9 Al, 0.0 Å deep: 72.58", "Al bonded to 12 Al, 2.3 Å deep: 72.63"], "structure": {"about": "In Å, with z along the outward normal. The atoms with lines are numbered, and the rest of the species and the slab's nearest atoms follow.", "cell_ang": [[11.281, 0.0, 0.0], [-5.641, 9.77, 0.0], [0.0, 0.0, 19.0]], "atoms": ["F1 0.00 0.00 0.00", "Al2 0.01 0.02 -1.68", "F 4.23 2.48 -0.01", "Al 4.24 2.46 -1.69", "Al 2.83 0.00 -2.11", "Al 1.40 2.47 -2.11", "Al -2.82 0.01 -2.09", "Al -1.42 -2.42 -2.10", "Al 1.43 -2.43 -2.09", "Al -1.40 2.48 -2.08", "Al -1.37 0.82 -4.35", "Al 0.02 -1.58 -4.36", "Al 1.40 0.82 -4.37", "Al -2.81 -4.85 -2.09", "Al 0.01 -4.85 -2.10", "Al -5.62 0.01 -2.08", "Al -4.21 2.46 -2.08"]}, "run_times": ["the ground state of a slab in VASP, in PBEsol and then RPBE and then r²SCAN (66 atoms): 402 s on 16 vCPUs (Intel Xeon).", "a core hole of a slab in VASP, in PBEsol and then RPBE and then r²SCAN, 2 runs (66 atoms): 364 to 446 s each on 16 vCPUs (AMD EPYC, Intel Xeon)."]}